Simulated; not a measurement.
{"formula": "Na3Cd2AuO6", "space_group": "C2/m", "property": "refractive index and optical absorption", "method": {"name": "r²SCAN by independent particles, moved to HSE06's gap, without excitons, local fields, phonons or spin–orbit coupling", "program": "dft", "known_error": "In our tests on 54 crystals with direct gaps over 1.2 eV, it missed the refractive index measured below the gap by 3% on average, while Abbe numbers were about a quarter too high, and absorption near the edge was often only half the measured."}, "notes": ["If p, d or f levels of Au form a band edge, spin–orbit coupling mixes them, which can brighten a weak or forbidden transition, though not one that parity forbids.", "If this gap lies between the filled and the empty d levels of Au, excitations within that shell can absorb light far below it.", "The onsets share the error of HSE06's gap. In our one test on a compound with trivalent Cu, Ag or Au, the mixed-valent AgO, HSE06's gap was a few tenths of an eV narrower than the measured one, though it often overstates other metals' gaps between d levels.", "Coordinates of k are in the reciprocal axes of the conventional cell.", "The remaining notes are on the crystal's structure and ground state.", "The gap of an oxide of Zn, Cd, In or tetravalent Sn in r²SCAN is often half the real one."], "structure": {"cell": {"a": 5.71, "b": 9.835, "c": 5.688, "beta": 110.12}, "sites": [["Na", "2a", 0, 0, 0], ["Na", "4g", 0, 0.3359, 0], ["Cd", "4h", 0, 0.1669, 0.5], ["Au", "2d", 0, 0.5, 0.5], ["O", "4i", 0.276, 0, 0.7098], ["O", "8j", 0.2191, 0.3523, 0.7182]], "relaxed_in": "r²SCAN", "starting_structure": "a calculated one from the Alexandria database"}, "values": {"refractive_index_at_long_wavelengths": 2.17, "electronic_permittivity": 4.7, "refractive_index_at_589_nm": 2.29, "refractive_index_at_589_nm_by_polarisation": {"perpendicular to the ab plane": 2.18, "along a": 2.33, "along b": 2.35}, "birefringence_at_long_wavelengths": 0.139, "birefringence_at_589_nm": 0.174, "abbe_number": 12, "onset_of_direct_absorption_at_1_per_μm_eV": 3.3, "onset_above_band_gap_eV": 0.38, "onset_of_direct_absorption_at_10_per_μm_eV": 3.58, "direct_absorption_at_589_nm_per_μm": 0, "efficiency_of_an_ideal_solar_cell_0.5_μm_thick_by_direct_absorption_percent": 2.0}, "ground_state": {"method": "r²SCAN", "program": "dft", "energy_above_hull_meV_per_atom": 0, "magnetic_order": "none"}, "notes_on_the_results": {"notes": ["Every transition is moved up by 1.17 eV, which makes the least direct gap 3.14 eV, as in HSE06. The band gap in HSE06 is 2.93 eV, and without phonons nothing is absorbed between the two.", "The transition across r²SCAN's least direct gap, at the zone-boundary point k = (0.5, 0.5, −0.5), is forbidden or nearly so: its Kane energy 2|p|²/m is under 0.01 eV. The first transition at that point whose mean Kane energy is 1 eV or more lies 1.82 eV higher.", "The polarisations' onsets lie close together: their spread, from where one reaches 1 per μm to where all do, is 0.04 eV.", "Up to 10 eV, the mean ε₂, smoothed by 0.1 eV, has peaks of 7.4 at 4.9 eV and 8.8 at 5.8 eV.", "Sunlight (AM1.5G) offers 2.3 mA/cm² above the band gap of 2.93 eV, of which a film 500 nm thick on a mirror, with no reflection at its front, absorbs 0.8 by direct transitions. With only the radiative loss of a perfect absorber with that gap, a film's efficiency would be 2.0%.", "In hindsight, the test on AgO probably shows no error of HSE06's."]}, "run_times": {"this_property": ["HSE06 single point with band energies (12 atoms, 4×4×4 k-mesh, bands at 2 k-points): 23 s on 16 vCPUs (Intel Xeon).", "r²SCAN single point with independent-particle optics (12 atoms, 96 k-points, 48-point k-mesh for the optics, 95 bands, k·p interpolation between the k-points): 83 s on 4 vCPUs (Intel Xeon).", "r²SCAN single point with independent-particle optics (12 atoms, 96 k-points, 1 k-point for the optics, 18 empty bands): 31 s on 4 vCPUs (Intel Xeon).", "Together these used 14 vCPU-minutes."]}}